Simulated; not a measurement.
{"film": "amorphous Ga–Zn oxide (Ga:Zn = 1:2)", "defect": "an oxygen vacancy", "method": "Plane-wave PAW DFT in VASP 6.6.1, with the potentials In_d, Ga_d_GW, Zn, O and H, at 450 eV, in a periodic amorphous cell of about 72 metal atoms, made self-consistent at the one k-point (¼, ¼, ¼). Each run begins with a rough one in PBEsol, which in a charged cell gives a BRMIX warning, as it starts from neutral atoms. Every run is a single point at a structure that r²SCAN relaxed in our DFT code, in a cell that a learned potential had quenched. A defect's structure is a minimum from a search about one site. It needn't be the lowest there, nor its charge the stable one. The cell has one defect for about 100 O, and a uniform background cancels any charge. Its O are matched to the perfect film's by the least movement, which also names any vacant site, and a distance from the defect is from the nearest of that site and its H. The O K edge is the absorption of X-rays by one O's 1s electron, in the dipole approximation, as the mean of three polarisations. The cell is made self-consistent, without spin, with a whole 1s electron or half of one taken from that O and from the cell, in the meta-GGA r²SCAN or LAK. With that density held, the empty levels are found at four special k-points. A line's energy is its level, plus the cost in total energy of the whole hole in the same functional, plus one constant for each method, which puts crystalline ZnO's highest peak at 537.6 eV, the median of seven published spectra, which span 1.1 eV. Lines are Gaussians, 1 eV wide at half height, and there are no vibrations or excitations of a second electron. Everything is for 528 to 548 eV. The edge is where the cross-section first reaches 0.25 Mb, the mean energy is weighted by it, and a peak is a maximum that stands out by 3% of the highest. An initial-state shift is the depth of r²SCAN's 1s level with no hole, less the mean in the perfect cell. For that, the levels of the half of the atoms that lie furthest from the defect are aligned with the perfect cell's. The O is the hydroxyl's, or at a vacancy the one within 4 Å whose level the vacancy changes most, up or down. It's compared with the O at the same site of the perfect film. A film's spectrum would be the mean over all its O. In, Ga and Zn count as bonded to O within 2.65, 2.35 and 2.5 Å, and to H within 2.45, 2.2 and 2.25, and H to O within 1.3.", "film's_making": "The film is modelled by 7 cubic, periodic and stoichiometric cells of 156 atoms, with no surface and no hydrogen of their own. A learned potential cooled each from a melt, at 30 K/ps from 1,900 to 700 K, at no pressure. Most compositions were cooled more slowly, but those like this one then tend to crystallise. 1 more of this film's cells was dropped for beginning to crystallise. r²SCAN relaxed the cells to zero pressure, though a cube keeps a shear stress of about 1 GPa, and aged them: it put a vacancy (neutral, and +2) or a proton at each O, or a hydride beside each metal atom, relaxed, undid that and relaxed again, and kept any form that was over 0.04 eV lower with no O–O or metal–metal bond. A wider search can still find lower ones. A sputtered or ALD film isn't made so, and its structure may differ.", "known_errors": "At three sites in r²SCAN with a whole hole, a 3×3×3 mesh in place of the four k-points changed the cross-section by 1% on average, and moved the edge and peaks by at most 0.1 eV, though a faint peak can come or go. No larger cell was tried, and no second code has repeated a spectrum.", "lab_check": "Six measured peaks of crystalline β-Ga₂O₃, In₂O₃ and Mg(OH)₂ were compared with our nearest ones. On the scale that we had fixed beforehand, from the highest peaks of ZnO and MgO, r²SCAN's with a whole hole were 1.0 eV off on average, or 30% of the peaks' spacing, which misses our bar of 15%. That matched different peaks of MgO, so after seeing the spectra we set the scale here on ZnO alone. On it the miss is 0.5 eV (15%) with a whole hole in either functional, which is no fresh test. Half a hole does as well on the oxides, but gives no separate first peak in the hydroxide. The heights weren't checked, and we found no measured spectrum of a film like these or of a defect.", "series": "O K edges: oxygen vacancies in amorphous Ga–Zn oxide (Ga:Zn = 1:2)", "cell": {"name": "cell 5, site 113", "atoms_with_no_defect": "Ga24 Zn48 O84", "side_Å": 12.67, "film's_density_g/cm³": 5.14}, "charge": "0", "metals_about_the_vacant_site_in_the_perfect_film": "GaZn2", "atoms_within_4_Å_of_the_defect_or_described_below,_by_their_numbers_in_this_cell,_xyz_in_Å": "the vacant site: 0.00 0.00 0.00; Ga 22: -0.24 -0.73 -1.29; Zn 44: 1.40 0.65 -0.08; Zn 32: -0.90 1.13 1.30; O 80: 0.61 2.26 0.76; O 113: -1.75 -1.94 -0.87; O 105: 0.60 -2.38 1.26; O 128: 2.37 -0.15 1.59; O 92: -1.36 0.27 -2.51; O 107: -2.83 0.78 -0.03; O 133: -0.22 -0.02 2.94; Ga 14: 1.19 -1.22 2.52; O 153: 0.74 -1.93 -2.39; O 98: 2.98 -0.01 -1.12; Zn 56: -1.12 -3.05 0.71; Ga 20: -3.22 -0.78 -0.98; O 91: 0.95 2.63 -2.08; Zn 65: -0.77 2.10 -2.85; Zn 64: 3.39 -1.34 0.29; Zn 49: 2.34 -0.75 -2.84; O 131: -2.26 2.29 2.10; Zn 37: 0.19 3.85 -0.78", "O": "atom 107", "is": "the most changed O within 4 Å", "neighbours_(and_how_many_O_each_metal_has)": "Ga at 1.87 Å (4 O), Ga at 1.91 Å (4 O), Ga at 2.01 Å (5 O), Zn at 2.37 Å (4 O)", "from_the_defect_Å": 2.94, "in_the_perfect_film": "Ga at 1.84 Å (4 O), Ga at 1.88 Å (4 O), Ga at 1.96 Å (5 O)", "moved_from_there_Å": 0.27, "initial-state_shift_in_r²SCAN_eV": 0.7, "of_which_the_change_from_the_perfect_film_eV": 0.36, "absorption_in_the_perfect_film": {"cross-section_in_Mb_at_every_0.5_eV_from_528_eV": {"r²SCAN, whole hole": "0.00 0.00 0.00 0.00 0.00 0.00 0.00 0.01 0.03 0.09 0.21 0.38 0.69 1.14 1.38 1.29 1.09 0.93 0.90 0.96 0.93 0.79 0.65 0.60 0.58 0.56 0.51 0.47 0.48 0.48 0.46 0.43 0.37 0.33 0.30 0.33 0.35 0.36 0.36 0.35 0.35", "r²SCAN, half a hole": "0.00 0.00 0.00 0.00 0.00 0.00 0.01 0.02 0.05 0.11 0.18 0.31 0.53 0.80 1.06 1.22 1.19 1.08 1.07 1.17 1.25 1.08 0.85 0.79 0.78 0.71 0.64 0.65 0.67 0.65 0.61 0.52 0.44 0.39 0.41 0.43 0.42 0.42 0.40 0.40 0.43", "LAK, whole hole": "0.00 0.00 0.00 0.00 0.00 0.00 0.00 0.01 0.03 0.10 0.21 0.37 0.69 1.13 1.34 1.23 1.05 0.91 0.88 0.92 0.89 0.78 0.63 0.56 0.55 0.54 0.50 0.46 0.47 0.46 0.43 0.41 0.37 0.33 0.31 0.33 0.35 0.35 0.35 0.34 0.35"}, "peaks_in_eV_(and_Mb)": {"r²SCAN, whole hole": "535.1 (1.38), 537.6 (0.97)", "r²SCAN, half a hole": "535.6 (1.23), 537.9 (1.25), 542.0 (0.67)", "LAK, whole hole": "535.0 (1.34), 537.6 (0.92)"}, "edge_eV": {"r²SCAN, whole hole": 533.12, "r²SCAN, half a hole": 533.3, "LAK, whole hole": 533.13}, "mean_energy_eV": {"r²SCAN, whole hole": 538.9, "r²SCAN, half a hole": 539.36, "LAK, whole hole": 538.9}}, "absorption_with_the_defect": {"cross-section_in_Mb_at_every_0.5_eV_from_528_eV": {"r²SCAN, whole hole": "0.00 0.00 0.00 0.00 0.00 0.00 0.00 0.01 0.03 0.11 0.34 0.62 0.89 1.26 1.43 1.29 0.98 0.77 0.76 0.82 0.84 0.74 0.62 0.53 0.53 0.54 0.50 0.44 0.46 0.52 0.52 0.51 0.48 0.40 0.34 0.34 0.37 0.38 0.38 0.37 0.35", "r²SCAN, half a hole": "0.00 0.00 0.00 0.00 0.00 0.00 0.00 0.02 0.06 0.17 0.32 0.49 0.75 0.99 1.27 1.38 1.17 0.97 0.94 1.01 1.09 0.99 0.78 0.70 0.71 0.67 0.58 0.56 0.62 0.67 0.68 0.65 0.56 0.45 0.44 0.45 0.45 0.44 0.43 0.41 0.42", "LAK, whole hole": "0.00 0.00 0.00 0.00 0.00 0.00 0.00 0.01 0.03 0.13 0.36 0.62 0.90 1.23 1.35 1.21 0.94 0.75 0.74 0.79 0.80 0.72 0.60 0.51 0.49 0.50 0.48 0.43 0.45 0.49 0.50 0.50 0.48 0.40 0.34 0.35 0.37 0.37 0.37 0.36 0.35"}, "peaks_in_eV_(and_Mb)": {"r²SCAN, whole hole": "535.0 (1.43), 537.8 (0.84), 542.7 (0.53)", "r²SCAN, half a hole": "535.4 (1.39), 538.0 (1.09), 543.0 (0.68)", "LAK, whole hole": "534.9 (1.35), 537.8 (0.81), 543.6 (0.50)"}, "edge_eV": {"r²SCAN, whole hole": 532.85, "r²SCAN, half a hole": 532.77, "LAK, whole hole": 532.78}, "mean_energy_eV": {"r²SCAN, whole hole": 538.88, "r²SCAN, half a hole": 539.24, "LAK, whole hole": 538.89}}, "change_from_the_perfect_film_eV": {"edge": {"r²SCAN, whole hole": -0.28, "r²SCAN, half a hole": -0.54, "LAK, whole hole": -0.35}, "mean energy": {"r²SCAN, whole hole": -0.01, "r²SCAN, half a hole": -0.12, "LAK, whole hole": -0.01}}, "run_times": ["r²SCAN ground state, with core levels and field gradients, in VASP, 2 runs (155 to 156 atoms): 507 to 606 s each on 16 vCPUs (AMD EPYC, Intel Xeon).", "r²SCAN single point with a core hole, and its absorption at that density, in VASP, 2 runs (155 to 156 atoms): 1,723 to 2,131 s each on 16 vCPUs (AMD EPYC).", "r²SCAN single point with half a core hole, and its absorption at that density, in VASP, 2 runs (155 to 156 atoms): 1,303 to 1,832 s each on 16 vCPUs (AMD EPYC, Intel Xeon).", "LAK single point with a core hole, and its absorption at that density, in VASP, 2 runs (155 to 156 atoms): 1,477 to 2,205 s each on 16 vCPUs (AMD EPYC, Intel Xeon).", "LAK ground state, with core levels and field gradients, in VASP, 2 runs (155 to 156 atoms): 540 to 579 s each on 16 vCPUs (AMD EPYC)."]}